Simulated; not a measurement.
{"formula": "FeCo3Ir4", "space_group": "I4/mmm", "property": "plasma frequency and Fermi velocity", "method": {"name": "r²SCAN", "program": "The DFT code and BoltzTraP2 26.3.1", "known_error": "In our tests on 28 metals, its plasma frequencies missed the measured ones by 13% in the median and were mostly too high, most of all in the magnets Fe and FeSn, at 1.7 and 2.6 times the measured."}, "notes": ["BoltzTraP2 interpolated the bands from 3159 irreducible k-points. The sums over the Fermi surface are at 300 K, without spin–orbit coupling. The plasma frequency is Drude's, unscreened. All electrons are taken to have one mean free path λ, which isn't calculated. Correlations that make electrons heavier are left out.", "These are the figures of the magnetic order that is given, and can change much with that order.", "The remaining notes are on the crystal's structure and ground state.", "r²SCAN puts the magnetic metals Cr, Fe and Co too low in energy beside many of their compounds, so one that has been made can seem unstable, most of all where that element is among its competing phases.", "r²SCAN can give a metal moments that are too large, or that the real one lacks, and can choose the wrong order."], "structure": {"cell": {"a": 3.805, "c": 14.148}, "sites": [["Fe", "2a", 0, 0, 0], ["Co", "2b", 0, 0, 0.5], ["Co", "4e", 0, 0, 0.2501], ["Ir", "8g", 0, 0.5, 0.1264]], "relaxed_in": "r²SCAN", "starting_structure": "a calculated one from the Alexandria database"}, "values": {"plasma_frequency_eV": 5.81, "rms_fermi_velocity_1e5_m_per_s": 4.21, "resistivity_times_mean_free_path_1e-16_ohm_m2": 6.93, "lowest_plasma_frequency_eV": 4.98, "highest_plasma_frequency_eV": 6.19, "resistivity_times_mean_free_path_along_best_axis_1e-16_ohm_m2": 6.26, "resistivity_times_mean_free_path_along_worst_axis_1e-16_ohm_m2": 8.79, "spin_polarisation_of_current_percent": 6}, "ground_state": {"method": "r²SCAN", "program": "dft", "energy_above_hull_meV_per_atom": 74, "magnetic_order": "ferrimagnetic", "kind_of_order_is_decided_in_this_method": false}, "notes_on_the_results": {"notes": ["The plasma frequency is 6.19 eV in the ab plane and 4.98 along c, with a root mean square of 5.81.", "The resistivity times λ is 6.26 × 10⁻¹⁶ Ω m² in the ab plane and 8.79 along c, with a harmonic mean of 6.93.", "The mean plasma frequency is 3.98 eV for the spin of the positive moments and 4.24 eV for the spin of the negative moments, which add in squares. In these sums the two spins have 0.48 and 0.45 states per eV and atom, with root-mean-square velocities of 4.02 and 4.40 × 10⁵ m/s. With one relaxation time, the current's spin polarisation is 6%, in favour of the spin of the negative moments."]}, "run_times": {"this_property": ["r²SCAN single point with band energies, 16 runs (8 atoms, 1,024 k-points, spin-polarised): from 13 s (bands at 87 k-points) to 33 s (bands at 526 k-points) on 16 vCPUs (AMD EPYC), summing to 7.0 min.", "BoltzTraP2, band interpolation and Boltzmann transport, 5 runs (8 atoms): from 11 s (25 bands, 87 irreducible k-points) to 82 s (24 bands, 3,159 irreducible k-points) on 4 vCPUs (Intel Xeon), summing to 2.3 min.", "Together these used 2.0 vCPU-hours."]}}